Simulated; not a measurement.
{"formula": "Mg4RhGa", "space_group": "C2/c", "property": "relaxed structure and formation energy", "method": {"name": "r²SCAN", "program": "dft", "known_error": "On alloys and other crystals with few anions or none in our tests, it missed measured formation enthalpies by 0.05 eV per atom and volumes by 1.5% on average. Its competing phases and elements may have used any of our builds. Put on one zero, their energies agreed within 0.13 meV per atom in nine of ten, but about one magnetic run in fifty ended in another state."}, "notes": ["The hull is built from a list of measured and predicted phases of these elements, in the same method. Most of those were relaxed by a learned potential and then loosely by DFT, which in a few left the potential's cell as it was.", "In our tests the cohesive energies of 22 transition metals missed by 0.4 eV per atom on average, and a compound carries its elements' errors in proportion.", "The states at the Fermi level are averaged over about 0.1 eV.", "A label such as Mg1 counts that element's sites, in the structure's order.", "The formation energy is relative to hcp Mg, fcc Rh and α-Ga.", "Our list of phases has no other structure of this formula, so none was compared."], "structure": {"cell": {"a": 8.08, "b": 12.034, "c": 5.509, "beta": 115.85}, "sites": [["Mg", "8f", 0.1133, 0.1753, 0.0697], ["Mg", "8f", 0.2099, 0.4305, 0.3136], ["Rh", "4e", 0, 0.0052, 0.25], ["Ga", "4e", 0, 0.6304, 0.25]], "relaxed_in": "r²SCAN", "before_relaxation": {"source": "a calculated one from the Alexandria database", "space_group": "C2/c", "cell": {"a": 8.144, "b": 12.048, "c": 5.571, "beta": 115.71}, "sites": [["Mg", "8f", 0.1124, 0.1759, 0.0696], ["Mg", "8f", 0.2117, 0.4274, 0.3196], ["Rh", "4e", 0, 0.0042, 0.25], ["Ga", "4e", 0, 0.6283, 0.25]]}}, "values": {"formation_energy_eV_per_atom": -0.224, "energy_above_hull_meV_per_atom": 138, "cohesive_energy_eV_per_atom": 2.74, "band_gap_eV": 0.0, "states_at_fermi_level_per_eV_per_atom": 0.39, "unenhanced_sommerfeld_coefficient_mJ_per_K2_per_mol_of_atoms": 0.91, "density_g_per_cm3": 3.72, "volume_Å3_per_atom": 20.09, "magnetic_order": "none", "dimensions_of_bonding": 3, "is_polar": false, "nearest_neighbours_Å": {"Mg–Rh": 2.61, "Mg–Ga": 2.83}, "neighbours": {"Mg1": "2 Rh at 2.61 and 2.69 Å, 2 Ga at 2.83 and 2.89 Å and 8 Mg at 3.18 to 3.31 Å", "Mg2": "2 Rh at 2.64 and 2.67 Å, 2 Ga at 2.88 and 2.91 Å and 8 Mg at 3.15 to 3.31 Å", "Rh": "8 Mg at 2.61 to 2.69 Å and 2 Rh at 2.76 Å", "Ga": "8 Mg at 2.83 to 2.91 Å"}, "lowest_mixture_of_other_formulas": [{"formula": "Mg3RhGa", "space_group": "Cmcm", "share_of_atoms": 0.833, "formation_energy_eV_per_atom": -0.434, "structure_is_by_analogy": true}, {"formula": "Mg", "share_of_atoms": 0.167}], "energy_above_that_mixture_meV_per_atom": 138}, "notes_on_the_results": {"notes": ["DFT reaches this structure both by itself and after a learned potential has taken the relaxation's first steps. No distortion of lower symmetry was looked for, except any that an order of spins or orbitals brings, so the crystal may be unstable against one.", "No lower state came from starting with parallel or opposed spins."]}, "run_times": {"relaxation_and_ground_state": ["The learned potential PET-MAD, first guess at the structure, which DFT may not use (12 atoms): 17 s on 4 vCPUs (AMD EPYC).", "r²SCAN single point, 6 runs (12 atoms): from 15 s (160 k-points, light settings) to 21 s (175 k-points, light settings) on 4 vCPUs (Intel Xeon), summing to 1.7 min.", "r²SCAN single point, 8 runs: from 11 s (24 atoms, 80 k-points, spin-polarised, light settings) to 29 s (24 atoms, 90 k-points, spin-polarised, light settings) on 16 vCPUs, summing to 2.4 min.", "r²SCAN relaxation, 3 runs (12 atoms): from 9 s (60 k-points, 4 steps) to 29 s (352 k-points, 5 steps) on 16 vCPUs (Intel Xeon), summing to 59 s.", "r²SCAN single point with band energies (12 atoms, 192 k-points, bands at 277 k-points): 23 s on 16 vCPUs (Intel Xeon).", "Together these used 69 vCPU-minutes."]}}